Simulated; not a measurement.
{"guest": "Ga", "face": "CoSi₂(110)", "about": "Ga in place of Si, from the face inwards. That bears on whether it gathers at the face of a growing film of CoSi2, or is buried in it. The face was cut from the crystal with a = 5.35 Å, with Co and Si outermost.", "method": "Plane-wave PAW DFT in VASP 6.6.1, with its usual datasets at 450 eV. rev-vdW-DF2 made the structures, from the proposals of the learned potential PET-MAD. RPBE, BEEF-vdW and r²SCAN+rVV10 are single points on those, with all lengths scaled to each one's own lattice. The face is an ideal one, in a small cell with no other defect, and energies are electronic unless they say otherwise. The slab is Co24Si48, 9.5 Å thick with its lowest 24 atoms held, in a cell of 0.81 nm² by 23 Å. Its k-mesh is 2×2 shifted for structures and 4×4 shifted for energies, which are extrapolated from a Gaussian smearing of 0.2 eV, and have a dipole correction. The slab's runs have no spin, and each state was tested for a magnet from one start in rev-vdW-DF2. Against rev-vdW-DF2's, lengths are +0.7% in RPBE, +0.2% in BEEF-vdW, -0.7% in r²SCAN+rVV10. The guest is counted from GaH3 less 3/2 H2, in the gas, and the atom that it replaces from solid Si, which needn't be in equilibrium with this compound.", "search": "One Si atom was replaced in each of 3 of its planes. At each site, PET-MAD relaxed 32 starts up to 1.5 Å off the site, and DFT the lowest one or two that stayed within 2.4 Å of it and left the other atoms on theirs. Any structure in which whole planes of the film had slid was set aside, even if lower, since these values are for the unfaulted film. The guest may be lower between the atoms, on top of the face, or where a neighbour has filled the site, none of which is sought here, and nor is any barrier.", "known_errors": ["Our check against measurements, mostly quoted ones, had only lone atoms in pure metals, with no halogen and only two on a lattice site. It added the interstitials' zero-point energies. For the deepest H's energy against the enthalpy of solution in the bulk, in 14 cases (H), rev-vdW-DF2 was off by a mean 0.11 eV (24% of their mean size), and by 21% in the changes between them, which met our mark. The first figure is 42% in RPBE, 52% in BEEF-vdW and 23% in r²SCAN+rVV10. For the face's state against the deepest, beside the enthalpy of segregation, in 15 cases (C, S, Si and H), rev-vdW-DF2 was off by a mean 0.29 eV (23% of their mean size), and by 56% in the changes between them, which missed our mark. The first figure is 25% in RPBE, 25% in BEEF-vdW and 30% in r²SCAN+rVV10. Those on a lattice site were off by 0.70 eV (50%) and 0.75 eV (79%), against measurements that we had marked beforehand as weak.", "In random samples, the differences between a case's states and tops moved by a mean 0.01 eV (1% of their mean size) and at most 0.10 eV, in 174 cases, with two more k-points each way in rev-vdW-DF2. Lone atoms' formation energies then moved by a mean 0.01 eV (1% of their mean size) and at most 0.14 eV, in 171 cases. The Bader charges' grid wasn't tested.", "Our DFT code, a second code with its own datasets, differed on the energies between states and tops by a mean 0.02 eV (1% of their mean size) and at most 0.14 eV, in 122 cases, and in r²SCAN+rVV10 by a mean 0.02 eV (1% of their mean size) and at most 0.15 eV, in 122 cases. It didn't repeat the formation energies.", "On lattice sites, a larger slab moved those differences in rev-vdW-DF2 by a mean 0.11 eV (13% of their mean size) and at most 0.53 eV, in 18 cases, and the formation energies by a mean 0.09 eV (5% of their mean size) and at most 0.59 eV, in 20 cases.", "Between the atoms, a larger slab moved those differences in rev-vdW-DF2 by a mean 0.08 eV (4% of their mean size) and at most 0.37 eV, in 9 cases, and the formation energies by a mean 0.05 eV (4% of their mean size) and at most 0.20 eV, in 9 cases.", "With three times the starts, on the same potential, 1 of 119 states and 1 of 15 tops were new or over 0.05 eV lower."], "sites": [{"site_under_the_outermost_atoms_Å": 0.0, "the_guest_lies": "in the site", "formation_energy_eV": {"rev-vdW-DF2": -1.41, "RPBE": -1.07, "BEEF-vdW": -1.33, "r²SCAN+rVV10": -1.38, "range": "0.34 eV, 26% of their mean size", "signs": "agree"}, "energy_over_that_at_3.8_Å_eV": {"rev-vdW-DF2": -0.52, "RPBE": -0.54, "BEEF-vdW": -0.6, "r²SCAN+rVV10": -0.51, "range": "0.09 eV, 17% of their mean size", "signs": "agree"}, "in_rev-vdW-DF2": {"move_off_the_site_Å": 0.19, "height_over_the_clean_face's_outermost_atoms_Å": 0.14, "nearest_neighbours_Å": {"Co": [2.41, 2.41, 2.43], "Si": [2.72, 2.75, 2.75, 2.78]}, "bader_charge_e": 0.32, "largest_move_of_a_film_atom_Å": 0.13, "it_and_its_neighbours_Å": "Ga 0.00 0.00 0.14; Co 2.40 0.07 0.01; Co -0.73 2.29 0.01; Co -0.75 -1.06 -1.92; Si -1.57 -2.21 -0.11; Si 1.59 -1.03 -1.86; Si -1.50 1.15 -1.86; Si 1.60 2.26 -0.03"}}, {"site_under_the_outermost_atoms_Å": 1.9, "the_guest_lies": "in the site", "formation_energy_eV": {"rev-vdW-DF2": -0.84, "RPBE": -0.48, "BEEF-vdW": -0.69, "r²SCAN+rVV10": -0.83, "range": "0.36 eV, 51% of their mean size", "signs": "agree"}, "energy_over_that_at_3.8_Å_eV": {"rev-vdW-DF2": 0.05, "RPBE": 0.05, "BEEF-vdW": 0.04, "r²SCAN+rVV10": 0.05, "range": "0.01 eV, of values near zero", "signs": "agree"}, "in_rev-vdW-DF2": {"move_off_the_site_Å": 0.01, "height_over_the_clean_face's_outermost_atoms_Å": -1.87, "nearest_neighbours_Å": {"Co": [2.4, 2.4, 2.4, 2.41], "Si": [2.61, 2.61, 2.65, 2.7, 2.7, 2.7]}, "bader_charge_e": 0.43, "largest_move_of_a_film_atom_Å": 0.11, "it_and_its_neighbours_Å": "Ga 0.00 0.00 -1.87; Co -0.79 2.26 -1.92; Co 2.39 0.00 -1.92; Co -0.80 -1.13 0.10; Co -0.79 -1.12 -3.85; Si 1.54 -1.09 -0.06; Si -1.54 1.09 -0.06; Si -1.53 -2.17 -1.85; Si 1.56 2.20 -1.87; Si 1.55 -1.09 -3.80; Si -1.54 1.09 -3.80"}}, {"site_under_the_outermost_atoms_Å": 3.8, "the_guest_lies": "in the site", "formation_energy_eV": {"rev-vdW-DF2": -0.89, "RPBE": -0.53, "BEEF-vdW": -0.73, "r²SCAN+rVV10": -0.88, "range": "0.36 eV, 48% of their mean size", "signs": "agree"}, "in_rev-vdW-DF2": {"move_off_the_site_Å": 0.04, "height_over_the_clean_face's_outermost_atoms_Å": -3.76, "nearest_neighbours_Å": {"Co": [2.38, 2.38, 2.38, 2.4], "Si": [2.67, 2.68, 2.7, 2.7, 2.7, 2.7]}, "bader_charge_e": 0.43, "largest_move_of_a_film_atom_Å": 0.13, "it_and_its_neighbours_Å": "Ga 0.00 0.00 -3.76; Co 2.38 0.00 -3.78; Co -0.80 2.24 -3.78; Co -0.79 -1.12 -5.71; Co -0.80 -1.13 -1.81; Si 1.54 2.18 -3.80; Si -1.55 -2.19 -3.77; Si -1.55 1.11 -1.85; Si 1.56 -1.09 -1.85; Si 1.55 -1.09 -5.68; Si -1.55 1.10 -5.68"}}], "run_times": ["rev-vdW-DF2 single points on a crystal at several volumes in VASP, 2 runs (2 to 3 atoms): 390 to 395 s each on 16 vCPUs (AMD EPYC).", "RPBE single points on a crystal at several volumes in VASP, 2 runs (2 to 3 atoms): 23 to 37 s each on 16 vCPUs (AMD EPYC).", "BEEF-vdW single points on a crystal at several volumes in VASP, 2 runs (2 to 3 atoms): 395 to 445 s each on 16 vCPUs (AMD EPYC).", "r²SCAN+rVV10 single points on a crystal at several volumes in VASP, 2 runs (2 to 3 atoms): 148 to 367 s each on 16 vCPUs (AMD EPYC).", "a search with the learned potential PET-MAD, 4 runs (72 atoms): 59 to 91 s each on 16 vCPUs (AMD EPYC, Intel Xeon).", "rev-vdW-DF2 relaxation of a slab in VASP, with the learned potential PET-MAD choosing the steps, 5 runs (72 atoms): 330 to 447 s each on 16 vCPUs (AMD EPYC).", "rev-vdW-DF2 single point on a slab in VASP, with Bader's charges by critic2, 4 runs (72 atoms): 615 to 774 s each on 16 vCPUs (AMD EPYC).", "RPBE, BEEF-vdW and r²SCAN+rVV10 single points on a slab in VASP, 4 runs (72 atoms): 3,885 to 5,256 s each on 16 vCPUs (AMD EPYC).", "rev-vdW-DF2 test for spin in VASP, 4 runs (72 atoms): 726 to 1,514 s each on 16 vCPUs (AMD EPYC, Intel Xeon).", "rev-vdW-DF2 relaxation of a molecule, and its single points in four functionals, in VASP, 2 runs (2 to 4 atoms): 132 to 321 s each on 16 vCPUs (AMD EPYC)."]}